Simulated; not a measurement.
{"formula": "C11H13NO3", "space_group": "P-1", "property": "orbital make-up of the electronic states", "method": {"name": "r²SCAN+rVV10, with Löwdin's projections of the states", "program": "our DFT code", "known_error": "In our tests on 61 crystals, our DFT code and VASP agreed within 0.05 eV on a centre and 1 point on a share nine times in ten, but another choice of orbitals often changes a share by 10 to 60% of itself, and typically moves a centre by 0.1 eV, or by 0.3 for an early metal's d and 0.7 for a metal's p."}, "notes": ["Our DFT code projects the states on free atoms' orbitals, made orthogonal by Löwdin's method, and our own script averages over energy, so counts and shares are approximate.", "A shell's centre is the mean energy of the middle 80% of its filled states, over all its element's atoms, and its marks are the means around their 10% and 90% points. Its count includes its share of the bonds, so a formally empty shell has one too.", "Energies are from the valence-band top, and states are counted down to −12 eV. A shell may have gaps between its marks, so its centre is a mean and needn't be a level. Weight in a distant band can pull a mark far out, and the centre too.", "The shares of the highest filled and the lowest empty state are means over any states that are degenerate with them. Those within 0.3 eV can differ, since a flatter band nearby can outweigh that state.", "The rest of the states lies in shells that aren't named, such as most elements' outer s, or in no orbital, as between the atoms.", "The remaining notes are on the crystal's structure and ground state.", "In a crystal of molecules, the gap in r²SCAN+rVV10 was typically 35 to 45% narrower than by G₀W₀ in our tests."], "caution": "Some of these results are doubtful; see the notes after them.", "values": {"filled_shells": {"C 2p": {"electrons_per_atom": 2.7, "centre_eV": -4.9, "lower_mark_eV": -8.7, "upper_mark_eV": -1.4}, "H 1s": {"electrons_per_atom": 0.6, "centre_eV": -5.5, "lower_mark_eV": -9.5, "upper_mark_eV": -3.0}, "O 2p": {"electrons_per_atom": 4.6, "centre_eV": -4.16, "lower_mark_eV": -8.3, "upper_mark_eV": -1.2}, "N 2p": {"electrons_per_atom": 3.8, "centre_eV": -5.65, "lower_mark_eV": -10.1, "upper_mark_eV": -0.7}}, "shares_within_0.3_eV_of_the_valence_band_top_percent": {"C 2p": 70, "N 2p": 17, "O 2p": 8, "H 1s": 3, "the rest": 1}, "shares_within_0.3_eV_of_the_conduction_band_bottom_percent": {"C 2p": 79, "O 2p": 9, "H 1s": 5, "the rest": 7}, "shares_of_the_highest_filled_state_percent": {"C 2p": 75, "N 2p": 15, "O 2p": 5, "H 1s": 4, "the rest": 1}, "shares_of_the_lowest_empty_state_percent": {"C 2p": 81, "O 2p": 7, "H 1s": 4, "the rest": 7}}, "structure": {"cell": {"a": 4.697, "b": 5.703, "c": 18.077, "alpha": 90, "beta": 84.42, "gamma": 91.27}, "sites": [["C", "2i", 0.015, 0.1944, 0.0747], ["C", "2i", 0.0025, 0.4359, 0.6554], ["C", "2i", 0.0328, 0.9726, 0.8029], ["C", "2i", 0.1006, 0.0284, 0.1242], ["C", "2i", 0.1142, 0.7409, 0.5552], ["C", "2i", 0.1368, 0.2646, 0.7047], ["C", "2i", 0.1993, 0.6478, 0.9043], ["C", "2i", 0.2191, 0.5362, 0.5956], ["C", "2i", 0.2465, 0.8133, 0.7815], ["C", "2i", 0.3211, 0.8518, 0.0998], ["C", "2i", 0.3302, 0.6519, 0.832], ["H", "2i", 0.0891, 0.4237, 0.3091], ["H", "2i", 0.1159, 0.1952, 0.0181], ["H", "2i", 0.1786, 0.6485, 0.3681], ["H", "2i", 0.2632, 0.8365, 0.2521], ["H", "2i", 0.2086, 0.9406, 0.4697], ["H", "2i", 0.2355, 0.6736, 0.1101], ["H", "2i", 0.2649, 0.5234, 0.9444], ["H", "2i", 0.2932, 0.4041, 0.5548], ["H", "2i", 0.3483, 0.8184, 0.7251], ["H", "2i", 0.3859, 0.8697, 0.0404], ["H", "2i", 0.4149, 0.5965, 0.6188], ["H", "2i", 0.5122, 0.8717, 0.1295], ["H", "2i", 0.497, 0.5304, 0.8144], ["O", "2i", 0.1045, 0.1531, 0.4237], ["O", "2i", 0.2818, 0.7988, 0.4952], ["O", "2i", 0.3983, 0.2486, 0.7036], ["N", "2i", 0.0506, 0.8624, 0.2487]], "relaxed_in": "r²SCAN+rVV10", "starting_structure": "a measured one from the Crystallography Open Database"}, "ground_state": {"method": "r²SCAN+rVV10", "program": "our DFT code", "energy_above_hull_meV_per_atom": 130, "magnetic_order": "none"}, "notes_on_the_results": {"notes": ["What a shell has below the lowest energy that is counted, as in the 2s bands of N, O and F, is left out, so its count can be short. That limit may run through a band here, so the marks and centres of N 2p may depend on it.", "The remaining notes are on the crystal's structure and ground state.", "Its volume ends 10% smaller and its cell's b ends 8% shorter than in the measured structure from which it began. The calculation leaves out thermal and zero-point expansion."]}, "run_times": {"this_property": ["Our DFT code, r²SCAN+rVV10 single point with density of states (56 atoms, 90 k-points, 480-point k-mesh for the density of states): 73 s on 16 vCPUs (AMD EPYC)."]}}